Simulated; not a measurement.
{"formula": "LaPd8", "space_group": "I4/mmm", "property": "plasma frequency and Fermi velocity", "method": {"name": "r²SCAN", "program": "The DFT code and BoltzTraP2 26.3.1", "known_error": "In our tests on 28 metals, its plasma frequencies missed the measured ones by 13% in the median and were mostly too high, most of all in the magnets Fe and FeSn, at 1.7 and 2.6 times the measured."}, "notes": ["BoltzTraP2 interpolated the bands from 2418 irreducible k-points. The sums over the Fermi surface are at 300 K, without spin–orbit coupling. The plasma frequency is Drude's, unscreened. All electrons are taken to have one mean free path λ, which isn't calculated. Correlations that make electrons heavier are left out."], "values": {"plasma_frequency_eV": 4.04, "rms_fermi_velocity_1e5_m_per_s": 3.21, "resistivity_times_mean_free_path_1e-16_ohm_m2": 12.0, "lowest_plasma_frequency_eV": 3.95, "highest_plasma_frequency_eV": 4.22, "resistivity_times_mean_free_path_along_best_axis_1e-16_ohm_m2": 10.2, "resistivity_times_mean_free_path_along_worst_axis_1e-16_ohm_m2": 13.2}, "structure": {"cell": {"a": 8.586, "c": 4.032}, "sites": [["La", "2a", 0, 0, 0], ["Pd", "8h", 0.3265, 0.3265, 0], ["Pd", "8i", 0.3393, 0, 0]], "relaxed_in": "r²SCAN", "starting_structure": "a calculated one from the Alexandria database"}, "ground_state": {"method": "r²SCAN", "program": "dft", "energy_above_hull_meV_per_atom": 49, "magnetic_order": "none"}, "notes_on_the_results": {"notes": ["The plasma frequency is 3.95 eV in the ab plane and 4.22 along c, with a root mean square of 4.04. On their own k-mesh, these sums have 1.00 states per eV and atom at the Fermi level.", "The resistivity times λ is 13.2 × 10⁻¹⁶ Ω m² in the ab plane and 10.2 along c, with a harmonic mean of 12.0."]}, "run_times": {"this_property": ["r²SCAN single point with band energies (9 atoms, 320 k-points, bands at 78 k-points): 22 s on 4 vCPUs (AMD EPYC).", "r²SCAN single point with band energies, 10 runs (9 atoms, 320 k-points): from 8 s (bands at 150 k-points) to 22 s (bands at 828 k-points) on 16 vCPUs (AMD EPYC), summing to 2.8 min.", "BoltzTraP2, band interpolation and Boltzmann transport, 5 runs (9 atoms, 8 bands): from 7 s (78 irreducible k-points) to 57 s (2,418 irreducible k-points) on 4 vCPUs (AMD EPYC), summing to 95 s.", "Together these used 53 vCPU-minutes."]}}